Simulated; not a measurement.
{"formula": "TiW", "space_group": "Fd-3m", "property": "surface energy and work function", "of": {"face": "(1 1 1)", "termination": "Ti, with W at 0.92 Å beneath it as cut"}, "method": {"name": "r²SCAN on a slab", "program": "dft", "known_error": "In our r²SCAN tests on four faces of Fe and Ni, work functions were 0.25 to 1.0 eV too low, and Fe's mean surface energy matched measurement; other magnets' are untested."}, "notes": ["The slab was started in the crystal's magnetic order, and no other was tried at the face.", "The surface stress is rough: in our test on one face of a metal, it went from 0.8 to 1.9 N/m with the mesh and the thickness.", "The moments are sizes, for each element's outermost atoms, however deep those lie. Each is within a sphere whose radius is about 0.4 of its atom's shortest bond, so a change in that bond at the face changes the value by that alone.", "The cut breaks 45.6 Ti–W (2.76 to 3.18 Å), 17.1 Ti–Ti (2.76 Å) and 5.7 W–W (2.76 Å) bonds per nm², for the two new faces together.", "The slab is bare and stoichiometric. A learned potential (PET-OMat) chose its cut and starting positions, from which r²SCAN relaxed it. A reconstruction may have been missed, and no other thickness was tried.", "The values leave out spin–orbit coupling.", "The remaining notes are on the crystal's structure and ground state.", "r²SCAN can give a metal moments that are too large, or that the real one lacks, and can choose the wrong order."], "structure": {"origin_choice": 2, "cell": {"a": 6.366}, "sites": [["Ti", "8a", 0.125, 0.125, 0.125], ["W", "8b", 0.375, 0.375, 0.375]], "relaxed_in": "r²SCAN", "starting_structure": "an ordered model of a disordered alloy, made by putting other elements into a structure from the Materials Project or the Crystallography Open Database and relaxing it with the learned potential PET-OMat", "slab": {"atoms": 12, "thickness_A": 11.0, "surface_cell": {"a": 4.5, "b": 4.5, "gamma": 120.0}}}, "values": {"surface_energy_J_per_m2": 2.48, "work_function_eV": 3.52, "tensile_surface_stress_averaged_over_directions_N_per_m": 2.4, "outer_atoms_move_out_from_slab_middle_A": {"Ti": -0.11}, "moment_within_spheres_of_topmost_atoms_μB": {"Ti": 1.1}, "their_moment_within_spheres_in_the_crystal_μB": {"Ti": 0.66}}, "ground_state": {"method": "r²SCAN", "program": "dft", "energy_above_hull_meV_per_atom": 36, "magnetic_order": "ferromagnetic"}, "run_times": {"this_property": ["The learned potential PET-OMat, first guess at the structure, which DFT may not use (4 atoms): 7 s on 4 vCPUs (AMD EPYC).", "The learned potential PET-OMat, screening and relaxations of candidate slabs, 3 runs (at most 96 atoms): from 20 s (1 face) to 31 s (8 faces) on 16 vCPUs (Intel Xeon), summing to 77 s.", "r²SCAN relaxation in a fixed cell, 4 runs (spin-polarised, cell with vacuum, 5 steps): from 14 s (12 atoms, 64 k-points) to 43 s (20 atoms, 48 k-points) on 16 vCPUs (AMD EPYC), summing to 2.0 min.", "r²SCAN single point, 3 runs (spin-polarised, cell with vacuum): from 9 s (12 atoms, 144 k-points) to 65 s (16 atoms, 144 k-points) on 16 vCPUs (AMD EPYC), summing to 2.0 min.", "r²SCAN single point, 3 runs (4 atoms, spin-polarised): from 50 s (3,024 k-points) to 92 s (3,132 k-points) on 4 vCPUs (AMD EPYC), summing to 3.2 min.", "Together these used 98 vCPU-minutes.", "These runs were for 3 cuts of its faces together."]}}